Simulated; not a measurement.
{"formula": "ZrVP", "space_group": "Pnma", "property": "surface energy and work function", "of": {"face": "(1 0 0)", "termination": "P, with V at 0.73 Å beneath it as cut"}, "method": {"name": "r²SCAN on a slab", "program": "dft", "known_error": "In our r²SCAN tests, work functions were 0.2 eV too low on average and up to 0.7 (37 faces of 16 crystals), and five elements' mean surface energies within 21% of measurement; compounds' are untested."}, "notes": ["The surface stress is rough: in our test on one face of a metal, it went from 0.8 to 1.9 N/m with the mesh and the thickness.", "The cut parts a slightly buckled plane of atoms, and a face that ends in the whole plane can have very different values.", "The cut breaks 21.6 Zr–P (2.67 to 2.82 Å), 21.6 Zr–V (2.94 to 3.26 Å), 7.2 V–P (2.57 Å) and 7.2 Zr–Zr (3.54 Å) bonds per nm², for the two new faces together.", "The slab is bare and stoichiometric. A learned potential (PET-OMat) chose its cut and starting positions, from which r²SCAN relaxed it. A reconstruction may have been missed, and no other thickness was tried."], "values": {"surface_energy_J_per_m2": 2.45, "work_function_eV": 4.57, "tensile_surface_stress_averaged_over_directions_N_per_m": 1.8, "outer_atoms_move_out_from_slab_middle_A": {"P": -0.1}}, "structure": {"cell": {"a": 6.612, "b": 3.51, "c": 7.9}, "sites": [["Zr", "4c", 0.0407, 0.25, 0.1691], ["V", "4c", 0.1283, 0.25, 0.5571], ["P", "4c", 0.2612, 0.25, 0.8634]], "relaxed_in": "r²SCAN", "starting_structure": "a calculated one from the Materials Project", "slab": {"atoms": 24, "thickness_A": 13.2, "surface_cell": {"a": 3.51, "b": 7.9, "gamma": 90.0}}}, "ground_state": {"method": "r²SCAN", "program": "dft", "energy_above_hull_meV_per_atom": 0, "magnetic_order": "none"}, "notes_on_the_results": {"notes": ["Another cut of this face gives 2.95 J/m²."]}, "run_times": {"this_property": ["The learned potential PET-OMat, first guess at the structure, which DFT may not use (12 atoms): 12 s on 4 vCPUs (AMD EPYC).", "The learned potential PET-OMat, screening and relaxations of candidate slabs, 3 runs (at most 112 atoms): from 41 s (1 face) to 2.9 min (14 faces) on 16 vCPUs (AMD EPYC), summing to 4.3 min.", "r²SCAN relaxation in a fixed cell, 4 runs (cell with vacuum): from 27 s (24 atoms, 55 k-points, 5 steps) to 65 s (60 atoms, 20 k-points, 5 steps) on 16 vCPUs (AMD EPYC), summing to 2.7 min.", "r²SCAN single point, 7 runs: from 16 s (12 atoms, 1,120 k-points) to 63 s (60 atoms, 42 k-points, cell with vacuum) on 16 vCPUs (AMD EPYC), summing to 3.5 min.", "Together these used 2.8 vCPU-hours.", "These runs were for 4 cuts of its faces together."]}}